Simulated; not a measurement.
{"formula": "MgF2", "space_group": "I4_1/amd", "property": "effective masses", "method": {"name": "r²SCAN without spin–orbit coupling or phonons, as the bare bands' conductivity masses, averaged over each edge's carriers at 300 K", "program": "The DFT code and BoltzTraP2 26.3.1", "known_error": "We have no test on bands as narrow as its holes', whose masses depend strongly on the functional, and whose real carriers often hop as small polarons, while in our tests the electrons' masses of 12 semiconductors were 8% off HSE06's."}, "notes": ["A carrier's mass is the harmonic mean over directions.", "The distance to the next band is the least at one k-point, among the states within 0.1 eV of the edge.", "Values are capped at 50 mₑ. A heavier mass is only rough, and the interpolation's noise can make it far too light.", "Coordinates of k are in the reciprocal axes of the conventional cell.", "The remaining notes are on the crystal's structure and ground state.", "The gap of a halide in r²SCAN is typically 25 to 35% too narrow, by our tests."], "values": {"electron_mass_mₑ": 0.57, "electron_masses_by_direction_mₑ": {"in the ab plane": 0.57, "along c": 0.56}, "electron_density_of_states_mass_mₑ": 0.56, "effective_density_of_conduction_states_at_300_K_per_cm3": 1.1e+19, "conduction_bottom_at": "Γ", "distance_to_the_next_conduction_band_eV": "over 5", "hole_mass_mₑ": 5.4, "hole_masses_by_direction_mₑ": {"in the ab plane": 3.7, "along c": "over 50"}, "hole_density_of_states_mass_mₑ": 15, "effective_density_of_valence_states_at_300_K_per_cm3": 1.4e+21, "valence_top_at": "near k = (0.46, 0.46, 0)", "distance_to_the_next_valence_band_eV": 0.0}, "structure": {"origin_choice": 2, "cell": {"a": 3.879, "c": 9.546}, "sites": [["Mg", "4a", 0, 0.75, 0.125], ["F", "8e", 0, 0.25, 0.0861]], "relaxed_in": "r²SCAN", "starting_structure": "a calculated one from the Alexandria database"}, "ground_state": {"method": "r²SCAN", "program": "dft", "energy_above_hull_meV_per_atom": 41, "magnetic_order": "none"}, "notes_on_the_results": {"notes": ["Electrons, whose edge lies at Γ: 0.57 mₑ in the ab plane and 0.56 along c, with a harmonic mean of 0.57. Their density-of-states mass, with all bands and valleys, is 0.56 mₑ. At the edge's own wavevector, the next band lies 6.34 eV higher. Among the states within 0.1 eV of the edge, that vertical distance falls to about 5.79 eV.", "Holes, whose edge lies at a point near k = (0.46, 0.46, 0): 3.69 mₑ in the ab plane and 61 along c, with a harmonic mean of 5.37. Their density-of-states mass, with all bands and valleys, is 14.7 mₑ. At the edge's own wavevector, the next band lies 0.07 eV lower. Among the states within 0.1 eV of the edge, that vertical distance falls to zero.", "The remaining notes are on the crystal's structure and ground state.", "The crystal lies 41 meV per atom above another structure of this formula, one from the Materials Project in space group P4_2/mnm."]}, "run_times": {"this_property": ["r²SCAN single point with band energies, 6 runs (6 atoms, 147 k-points): from 5 s (bands at 1 k-point) to 12 s (bands at 320 k-points) on 4 vCPUs (AMD EPYC), summing to 52 s.", "BoltzTraP2, band interpolation and Boltzmann transport (6 atoms, 6 bands, 451 irreducible k-points): 11 s on 4 vCPUs (Intel Xeon).", "Together these used 4.2 vCPU-minutes."]}}